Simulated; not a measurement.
{"formula": "Pu(HF2)F2", "space_group": "Cmcm", "property": "magnetic ordering temperature, exchange couplings and magnons", "method": {"name": "r²SCAN+U (U = 1 eV on Pu) fit to collinear orders' energies, with a classical Monte Carlo", "program": "The DFT code and UppASD 6.0.2", "known_error": "Our tests had too few crystals with such spins to give its error."}, "notes": ["These values belong to the calculated collinear order, which may well not be the real one, and another order would have others.", "The couplings are from the energies of collinear orders, with the relaxed crystal held. 15 runs were made, in cells of up to 24 atoms. The k-meshes have 30 to 60 points.", "The Curie–Weiss temperature is much rougher than an ordering temperature, and can have the wrong sign where couplings compete.", "With the same couplings, quantum spins S would have mean-field and Curie–Weiss temperatures (S + 1)/S times as large as these classical ones.", "With a U the couplings and magnons may still be too strong. Classical spins order too low, which can hide that in the temperature.", "The remaining notes are on the crystal's structure and ground state.", "r²SCAN+U can choose the wrong magnetic order, or give one to a crystal that really has none."], "caution": "Some of these results are doubtful; see the notes after them.", "values": {"neel_temperature_K": null}, "structure": {"cell": {"a": 3.829, "b": 12.618, "c": 6.936}, "sites": [["Pu", "4c", 0, 0.219, 0.25], ["H", "4c", 0, 0.9496, 0.25], ["F", "4c", 0, 0.0366, 0.25], ["F", "4c", 0, 0.857, 0.25], ["F", "8f", 0, 0.3183, 0.5531]], "relaxed_in": "r²SCAN+U (U = 1 eV on Pu)", "starting_structure": "a calculated one from the Alexandria database"}, "ground_state": {"method": "r²SCAN+U", "program": "dft", "energy_above_hull_meV_per_atom": 54, "magnetic_order": "antiferromagnetic"}, "notes_on_the_results": {"notes": ["Because of the f moments of Pu, none of the figures below is given as a value.", "They are fitted to E = −Σ J e·e over pairs of unit vectors, so a positive J favours parallel spins. There are 6 couplings, out to 7.6 Å, which take in those of longer bonds. The fit has no separate term for one bond within that reach, at 6.75 Å, so its coupling is either missing or taken in by others. The model lacks a coupling between spins two steps apart along a row of neighbours, at 7.7 Å, which no order in a merely doubled cell can show. The fit misses the energies by 0.00 meV per spin, where those energies span 1.7 meV per spin. The spins are Pu 5.0 μB, by the orders' net moments. Spin–orbit coupling is left out, and the functional describes the f moments of Pu badly, so what follows may be far from the truth.", "The chief couplings in meV, each with the first atom's number of such neighbours and how their spins lie: Pu–Pu −0.57 (2 at 3.83 Å, opposed), −0.26 (4 at 4.04 Å, half opposed), −0.01 (2 at 6.53 Å, opposed), +0.01 (4 at 6.59 Å, half opposed), 0.00 (2 at 6.94 Å, parallel), 0.00 (4 at 7.57 Å, parallel).", "All of one atom's couplings add up to: Pu +1.16 meV. In such a sum each counts as positive where it favours this order. In the model, parallel spins lie 1.6 meV per spin above this order, with the structure held.", "Cooled in UppASD, the model ends in a spiral or canted state, 0.07 meV per spin below this order. That gain is 10.1% of the cooled state's energy. In that state the Pu–Pu pairs at 4.04 Å that are parallel in this order have a mean cosine of −0.27, and the Pu–Pu pairs at 4.04 Å that are opposed in this order have a mean cosine of −0.25.", "In a classical Monte Carlo (UppASD) the cooled state orders at 1.5 K, against 5.0 K in mean field. That state isn't the collinear order that was calculated. In one direction its order has next to no stiffness, since its layers or chains are hardly coupled or since couplings cancel, and a lone layer or chain of such spins never quite orders. So the Monte Carlo's figure is only an estimate: the temperature at which the order spreads across the finite sample that was simulated, or across one of its layers. Whether and where the real crystal orders would depend on its anisotropy and on quantum fluctuations, which are left out. The Curie–Weiss temperature is −8.2 K for these classical spins.", "The remaining notes are on the crystal's structure and ground state.", "The crystal's relaxation began in space group P2_1/m with 12 atoms in the primitive cell, and ended within 0.03 Å of the higher symmetry of space group Cmcm.", "The ground state's moments on plutonium are the spins alone, without the orbital moments that spin–orbit coupling brings. The real moments on plutonium, and their order, may be quite different, or they may vanish."]}, "run_times": {"this_property": ["r²SCAN+U single point, 12 runs (spin-polarised): from 48 s (12 atoms, 60 k-points) to 4.3 min (24 atoms, 30 k-points) on 4 vCPUs (Intel Xeon), summing to 22 min.", "r²SCAN+U single point, 3 runs (24 atoms, 30 k-points, spin-polarised): 15 to 22 s each on 16 vCPUs (Intel Xeon), summing to 57 s.", "UppASD, classical Heisenberg Monte Carlo temperature scan with the model's ground state (4 spins and 36 couplings per cell, supercells of some thousands of spins): 43 s on 16 vCPUs (AMD EPYC).", "Together these used 1.9 vCPU-hours."]}}